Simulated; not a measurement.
{"formula": "GeSi", "space_group": "F-43m", "property": "a dopant's or impurity's charge states, levels and formation energy", "of": {"defect": "Cu on Si's site"}, "series": ["Guests on Si's site in GeSi (F-43m)", "Cu on Si's site in different crystals"], "results": {"r²SCAN": {"method": {"name": "r²SCAN supercell at one k-point, searched from several starting structures in PBEsol, corrected for its size, and set against HSE06's band edges, with the energies of the states that are stable or nearly so from a larger supercell of 128 atoms at four k-points", "program": "VASP 6.6.1 for the supercells and the alignment of the band edges, and our DFT code for the host's permittivities, gap in HSE06 and competing phases, with our own scripts for the search, the relaxations and the size correction", "known_error": "As it's run here, against 45 measured levels of 3d metals on a site (19 in Si or Ge), this method was 0.21 eV off on average, or 17% of the gap (101% at worst), and mostly too high, where guessing mid-gap is 24% off. Any that it didn't find in the gap (8) count as at its edge. That missed our pass mark, since it often mistook the change from one guest to another. As it's run here, 30 levels of 3d metals were 0.19 eV from measured ones on average, or 22% of their mean depth, and mostly too high. Any that it didn't find in the gap (1) count as at its edge. The tests of the method as it's run here weren't blind: the calculation, and our rules for which values count, were refined after results on those cases had been seen, though nothing was fitted to them. With earlier builds and no larger supercell, a blind test passed our mark on 28 levels of Ti to Cu, nearly all in tetrahedral semiconductors, whose depths were 0.18 eV from measured ones on average (21% of the mean depth), though both in gaps of over 3.5 eV were 0.8 eV too high. Localised holes have come out as much as 0.8 eV too deep, which for Zn in Ga₂O₃ was 108% of the measured depth. Formation energies were checked only for 8 interstitial 3d metals in Si, and were 0.43 eV (16%) from measured ones on average, and mostly too low.", "formation_energies": "They are VASP's, all raised by 0.02 eV, which is our DFT code's difference from it on single points at a charge of −1, each with its own elements. That is because VASP's PAW files here are lighter."}, "values": {"host_band_gap_in_HSE06_eV": 1.09, "stable_charges": null, "transition_levels": [{"charges": "0/-1", "above_valence_band_eV": null, "below_conduction_band_eV": null}, {"charges": "-1/-2", "above_valence_band_eV": 0.84, "below_conduction_band_eV": 0.25}], "formation_energy_with_fermi_level_at_valence_band_top_eV": {"0": null, "-1": 2.53, "-2": 3.37, "-3": 4.8}, "formation_energy_with_fermi_level_in_mid_gap_eV": null, "growth_for_these_energies": {"favours_the_defect": "most", "chemical_potentials_from_elements_at_0_K_eV": {"Cu": -0.1, "Si": 0.0}, "in_equilibrium_with": ["the phases into which the crystal would decompose, in its place", "elemental Si", "solid Cu₄Si from our own calculations"]}, "unpaired_electrons": {"0": 1, "-1": 0, "-2": 1}}, "bader_charges": {"method": "Bader's partition of r²SCAN's density in our DFT code, on VASP's structures and spins, in units of e. They are usually much smaller than formal charges.", "by_the_cell's_charge": {"−1": {"guest": -0.12, "nearest_neighbours": [{"element": "Ge", "count": 4, "mean_charge": -0.19}]}, "−2": {"guest": -0.12, "nearest_neighbours": [{"element": "Ge", "count": 4, "mean_charge": -0.19}]}}}, "second_code": {"method": "Our DFT code repeated the stable states in r²SCAN as single points on VASP's structures and spins, with its own PAW files and its own energies of the elements. It then searched each for a lower electronic state, with the spin free and the atoms held. The structures, the band edges, any change in a larger supercell and any hydrogen-like estimate are taken from the first calculation, so those aren't checked. For a localised carrier only the closed shell at its structure was repeated, since its energy is taken from that.", "levels_above_valence_band": {"(−1/−2)": {"VASP_eV": 0.84, "dft_eV": 0.83, "difference_as_percent_of_the_gap": -1.1}}, "search_by_charge": {"−1": "It found no state more than 0.05 eV lower.", "−2": "It found no state more than 0.05 eV lower."}}, "g0w0": {"method": "Our DFT code ran G₀W₀ from r²SCAN, without spin–orbit coupling, on the host's own cell, with a k-mesh of 4×4×4, and on the defect's closed shells, with the supercell's 54 sites and one k-point. A closed shell's quasiparticle gives the level with the atoms held, and our own code corrects that for the cell's size, taking its charge as a point. VASP's energy of the relaxation that follows is added where an electron leaves, and subtracted where one arrives. A level that takes several electrons at once is the mean of its steps. These levels weren't converged in the cell's size or checked against measurements, and a d or f level can depend strongly on the functional from which G₀W₀ starts.", "host's_gap_eV": 1.18, "levels": {"(−1/−2)": {"r²SCAN's_level_as_percent_of_HSE06's_gap": 77, "G₀W₀'s_level_above_its_valence_band_eV": 0.9, "as_percent_of_its_gap": 77, "steps": [{"from_charge": -1, "to_charge": -2, "G₀W₀'s_level_with_the_atoms_held_eV": 1.15, "r²SCAN's_relaxation_energy_eV": 0.07, "change_in_a_larger_supercell_eV": -0.18}]}}}}, "HSE06": {"method": {"name": "HSE06 supercell at one k-point, with the atoms relaxed from where r²SCAN left them after a search in PBEsol, and corrected for its size, with r²SCAN's changes of energy in a larger supercell of 128 atoms at four k-points", "program": "Our DFT code, after the semilocal runs in VASP 6.6.1, with our own scripts for the search, the relaxations and the size correction", "known_error": "As it's run here, against 45 measured levels of 3d metals on a site (19 in Si or Ge), this method was 0.18 eV off on average, or 16% of the gap (101% at worst), where guessing mid-gap is 24% off. Any that it didn't find in the gap (7) count as at its edge. That missed our pass mark, since it often mistook the change from one guest to another. As it's run here, 30 levels of 3d metals were 0.18 eV from measured ones on average, or 21% of their mean depth. Any that it didn't find in the gap (5) count as at its edge. The tests of the method as it's run here weren't blind: the calculation, and our rules for which values count, were refined after results on those cases had been seen, though nothing was fitted to them. It usually binds a localised hole less deeply than the study in r²SCAN does."}, "values": {"host_band_gap_eV": 1.09, "stable_charges": null, "transition_levels": [{"charges": "+1/0", "above_valence_band_eV": null, "below_conduction_band_eV": null}, {"charges": "0/-1", "above_valence_band_eV": null, "below_conduction_band_eV": null}, {"charges": "-1/-2", "above_valence_band_eV": 0.74}]}}, "DD-RSH-CAM": {"method": {"name": "DD-RSH-CAM supercell at one k-point, with the atoms relaxed from where r²SCAN left them after a search in PBEsol, and corrected for its size, with r²SCAN's changes of energy in a larger supercell of 128 atoms at four k-points", "program": "Our DFT code, after the semilocal runs in VASP 6.6.1, with our own scripts for the search, the relaxations and the size correction", "known_error": "As it's run here, against 42 measured levels of 3d metals on a site (19 in Si or Ge), this method was 0.23 eV off on average, or 19% of the gap (89% at worst), where guessing mid-gap is 24% off. Any that it didn't find in the gap (7) count as at its edge. That missed our pass mark, since it often mistook the change from one guest to another. It gave no value for 3 more. As it's run here, 27 levels of 3d metals were 0.44 eV from measured ones on average, or 51% of their mean depth. We count that as a miss. Any that it didn't find in the gap (7) count as at its edge. It gave no value for 3 more, which may be the harder ones. The tests of the method as it's run here weren't blind: the calculation, and our rules for which values count, were refined after results on those cases had been seen, though nothing was fitted to them. Localised holes have come out over 1 eV too deep, which for Li in MgO is over 150% of the measured depth."}, "values": {"host_band_gap_eV": 1.01, "stable_charges": null, "transition_levels": [{"charges": "+1/0", "above_valence_band_eV": null, "below_conduction_band_eV": null}, {"charges": "0/-1", "above_valence_band_eV": null, "below_conduction_band_eV": null}, {"charges": "-1/-2", "above_valence_band_eV": 0.76, "below_conduction_band_eV": 0.25}]}}}, "explaining_quantities": {"about": "These are for the first supercell, and the charges that came out stable, except those whose energy is only an estimate. Each functional relaxes from the last one's structure, and stops once it's predicted to gain under 8 meV more (16 in r²SCAN, after its first step), so distances may be a few hundredths of an Å off its own minimum, or still the last one's. One k-point can split bonds that should be equal, by as much as 6% for a soft centre in a narrow gap, and so a splitting of that size doesn't show a real distortion. A guest's move off its site may be false too. Orbitals are Kohn–Sham ones at the supercell's one k-point, which misses the band edges, and count from that functional's own valence-band top with no correction for the cell's charge, so they aren't transition levels. The nearest atoms needn't all be bonded.", "host_band_edges_on_r²SCAN's_structure_with_the_mean_potentials_aligned": {"r²SCAN": {"valence_band_top_eV": 0.0, "conduction_band_bottom_eV": 0.78}, "HSE06": {"conduction_band_bottom_eV": 0.89}}, "host_static_permittivity_in_r²SCAN_principal_values": [13.0, 13.0, 13.0], "r²SCAN": {"moments_and_shares": "within VASP's atomic spheres", "nearest_atoms_of_the_replaced_atom_Å": {"Ge": [2.4, 2.4, 2.41, 2.4]}, "by_charge": {"0": {"is_settled": false, "nearest_atoms_Å": {"Ge": [2.3, 2.31, 2.4, 2.41]}, "guest_off_its_site_Å": 0.06, "largest_move_of_a_host_atom_Å": 0.11, "percent_of_the_trapped_carrier_on_the_guest": 26}, "-1": {"is_settled": false, "no_atom_moved_in_this_functional": true, "nearest_atoms_Å": {"Ge": [2.27, 2.27, 2.33, 2.34]}, "guest_off_its_site_Å": 0.01, "the_cell's_moment_μB": 0, "highest_filled_orbital": {"eV": -0.04, "percent_on_the_guest": 24}, "lowest_empty_orbital": {"eV": 0.54, "percent_on_the_guest": 19}}, "-2": {"is_settled": false, "nearest_atoms_Å": {"Ge": [2.28, 2.28, 2.31, 2.31]}, "guest_off_its_site_Å": 0.02, "the_cell's_moment_μB": 1, "highest_filled_orbital": {"eV": 0.43, "percent_on_the_guest": 20}, "lowest_empty_orbital": {"eV": 0.76, "percent_on_the_guest": 24}}}}, "HSE06": {"moments_and_shares": "Hirshfeld's and Voronoi's, in our DFT code", "nearest_atoms_of_the_replaced_atom_Å": {"Ge": [2.4, 2.4, 2.41, 2.4]}, "by_charge": {"+1": {"is_settled": false, "nearest_atoms_Å": {"Ge": [2.35, 2.37, 2.52, 2.52]}, "guest_off_its_site_Å": 0.12, "largest_move_of_a_host_atom_Å": 0.18, "the_cell's_moment_μB": 0, "highest_filled_orbital": {"eV": -0.53, "percent_on_the_guest": 5}, "lowest_empty_orbital": {"eV": 0.42, "percent_on_the_guest": 17}}, "0": {"is_settled": false, "nearest_atoms_Å": {"Ge": [2.31, 2.33, 2.43, 2.44]}, "guest_off_its_site_Å": 0.06, "largest_move_of_a_host_atom_Å": 0.1, "the_cell's_moment_μB": 1, "moment_on_the_guest_μB": 0.19, "highest_filled_orbital": {"percent_on_the_guest": 16}, "lowest_empty_orbital": {"eV": 0.51, "percent_on_the_guest": 18}}, "-1": {"is_settled": false, "nearest_atoms_Å": {"Ge": [2.29, 2.3, 2.37, 2.37]}, "guest_off_its_site_Å": 0.02, "the_cell's_moment_μB": 0, "highest_filled_orbital": {"eV": -0.05, "percent_on_the_guest": 17}, "lowest_empty_orbital": {"eV": 0.88, "percent_on_the_guest": 15}}, "-2": {"is_settled": false, "nearest_atoms_Å": {"Ge": [2.29, 2.29, 2.33, 2.33]}, "guest_off_its_site_Å": 0.01, "largest_move_of_a_host_atom_Å": 0.13, "the_cell's_moment_μB": 1, "moment_on_the_guest_μB": 0.18, "highest_filled_orbital": {"eV": 0.34, "percent_on_the_guest": 13}, "lowest_empty_orbital": {"eV": 1.09, "percent_on_the_guest": 18}}}}, "DD-RSH-CAM": {"moments_and_shares": "Hirshfeld's and Voronoi's, in our DFT code", "nearest_atoms_of_the_replaced_atom_Å": {"Ge": [2.4, 2.4, 2.41, 2.4]}, "by_charge": {"+1": {"is_settled": false, "nearest_atoms_Å": {"Ge": [2.36, 2.39, 2.53, 2.53]}, "guest_off_its_site_Å": 0.09, "largest_move_of_a_host_atom_Å": 0.17, "the_cell's_moment_μB": 0, "highest_filled_orbital": {"eV": -0.5, "percent_on_the_guest": 6}, "lowest_empty_orbital": {"eV": 0.46, "percent_on_the_guest": 16}}, "0": {"is_settled": false, "nearest_atoms_Å": {"Ge": [2.33, 2.36, 2.45, 2.46]}, "guest_off_its_site_Å": 0.02, "largest_move_of_a_host_atom_Å": 0.09, "the_cell's_moment_μB": 1, "moment_on_the_guest_μB": 0.17, "highest_filled_orbital": {"eV": -0.09, "percent_on_the_guest": 15}, "lowest_empty_orbital": {"eV": 0.53, "percent_on_the_guest": 16}}, "-1": {"is_settled": false, "nearest_atoms_Å": {"Ge": [2.3, 2.3, 2.37, 2.37]}, "guest_off_its_site_Å": 0.01, "the_cell's_moment_μB": 0, "highest_filled_orbital": {"eV": -0.01, "percent_on_the_guest": 15}, "lowest_empty_orbital": {"eV": 0.89, "percent_on_the_guest": 13}}, "-2": {"is_settled": false, "nearest_atoms_Å": {"Ge": [2.29, 2.3, 2.33, 2.33]}, "guest_off_its_site_Å": 0.02, "largest_move_of_a_host_atom_Å": 0.13, "the_cell's_moment_μB": 1, "highest_filled_orbital": {"eV": 0.36, "percent_on_the_guest": 11}, "lowest_empty_orbital": {"eV": 1.08, "percent_on_the_guest": 15}}}}}, "structure": {"host": {"relaxed_in": "r²SCAN", "relaxed_by": "our DFT code", "cell": {"a": 5.547}, "sites": [["Ge", "4a", 0, 0, 0], ["Si", "4c", 0.25, 0.25, 0.25]], "starting_structure": "a calculated one from the Materials Project"}, "defect_in_r²SCAN": {"supercell_vectors_Å": [[-8.32, 0.0, 8.32], [0.0, 8.32, 8.32], [-8.32, 8.32, 0.0]], "the_16_nearest_atoms_from_the_guest_by_charge_Å": {"0, not settled": [["Ge", 1.36, -1.23, 1.39], ["Ge", -1.39, -1.22, -1.39], ["Ge", 1.33, 1.45, -1.37], ["Ge", -1.37, 1.44, 1.36], ["Si", 2.75, -2.7, 0.05], ["Si", -0.04, -2.7, -2.75], ["Si", -2.77, -2.69, -0.01], ["Si", 0.03, -2.69, 2.77], ["Si", 2.74, 0.02, -2.75], ["Si", -2.76, 0.01, 2.76], ["Si", 2.77, 0.03, 2.79], ["Si", 2.75, 2.81, 0.01], ["Si", -0.01, 2.81, 2.78], ["Si", -0.02, 2.82, -2.77], ["Si", -2.81, 0.04, -2.78], ["Si", -2.78, 2.81, 0.0]], "-1, not settled": [["Ge", -1.3, -1.32, -1.31], ["Ge", 1.3, -1.3, 1.32], ["Ge", 1.3, 1.44, -1.29], ["Ge", -1.28, 1.43, 1.32], ["Si", 2.72, 0.0, -2.7], ["Si", -2.7, -0.01, 2.73], ["Si", -2.73, -0.07, -2.73], ["Si", 2.75, -0.07, 2.76], ["Si", 2.75, -2.76, 0.06], ["Si", -2.74, -2.77, -0.04], ["Si", -0.04, -2.78, -2.74], ["Si", 0.06, -2.77, 2.76], ["Si", -2.76, 2.77, 0.02], ["Si", 0.01, 2.78, -2.76], ["Si", 2.78, 2.78, 0.01], ["Si", 0.01, 2.78, 2.79]], "-2, not settled": [["Ge", -1.3, -1.34, -1.3], ["Ge", 1.31, -1.32, 1.32], ["Ge", -1.31, 1.37, 1.33], ["Ge", 1.33, 1.37, -1.31], ["Si", -2.73, -0.07, -2.73], ["Si", 2.75, 0.01, -2.73], ["Si", -2.73, 0.01, 2.75], ["Si", 2.75, -0.07, 2.75], ["Si", -2.75, 2.76, 0.04], ["Si", 0.04, 2.76, -2.75], ["Si", -0.03, -2.77, -2.74], ["Si", -2.74, -2.77, -0.03], ["Si", 2.75, -2.76, 0.05], ["Si", 0.05, -2.77, 2.76], ["Si", 2.77, 2.76, -0.02], ["Si", -0.02, 2.76, 2.77]]}}}, "notes": {"on all the methods": ["Charges from +1 to −3 were calculated, in a supercell of 54 atoms whose images lie 11.8 Å apart. There, at one mean-value k-point, away from Γ, VASP relaxed 43 defect structures with PBEsol, and then, with r²SCAN, the best at each charge that the defect held. A relaxation stops, often at its first step in the second functional, once it is predicted to gain under 4 meV more in the first or 8 meV in the second (16 after its first step), and that gain is counted. One that runs out of steps may have up to 50 meV left. The size correction (after Kumagai and Oba) uses a static permittivity of 13.0. Of the structures in PBEsol, 28 began from random distortions, at charges of +1, 0, −1, −2 and −3. Where PBEsol left other forms near the best there, the lowest few were relaxed in r²SCAN too. That stage found no clearly lower state that is counted.", "Only the nearest neighbours are listed, so longer bonds may be left out.", "Every value leaves out spin–orbit coupling, which in r²SCAN narrows the host's gap by 0.06 eV (7%).", "The host was relaxed with its symmetry kept. On a coarser k-mesh that both codes took, VASP's gap with the supercell's PAW files differs from our DFT code's in HSE06 by +0.009 eV (+0.9%), and in DD-RSH-CAM by +0.058 eV (+5.8%). The conduction-band bottom is set by our DFT code's gap, so depths below it from VASP's cells would change by as much against VASP's own.", "DD-RSH-CAM's share of exact exchange comes from the electronic permittivity in r²SCAN, and wasn't made self-consistent. Fitted to the screening in the random-phase approximation on r²SCAN's bands, its inverse range is 1.22 Å⁻¹.", "The search can still miss a lower structure. In 91 settled defects of a random sample, twelve further random starting structures at each charge that they held lowered the least energy at some Fermi level by over 0.1 eV in 11, in r²SCAN's first supercell. The median of those falls was 0.4 eV (17% of the gap), and the largest 1.9 eV. Counting unstable charges too, 27 of 424 states fell by over 0.1 eV. This record's values include no such further random structures.", "To scale any error here, 0.1 eV is 9.1% of this crystal's gap in HSE06. The tests and other runs of ours that the methods' notes cite mostly used earlier builds of the programs."], "on r²SCAN": ["Aligned by the mean electrostatic potential, HSE06's valence-band top lies 0.21 eV below r²SCAN's, and its conduction-band bottom 0.11 eV above r²SCAN's, whose gap is 0.78 eV with the supercell's settings. Unless it is said below, a deep level stays put while those edges move, so its depth changes by that edge's shift.", "With r²SCAN, VASP also relaxed the states that are stable or nearly so in a larger supercell, of 128 atoms whose images lie 15.7 Å apart, and corrected them likewise. That changed their energies by +0.28 eV at 0, +0.33 eV at −1 and +0.15 eV at −2. In that cell they and the perfect crystal were last relaxed with four k-points in place of one, which by itself changed their energies by up to 0.10 eV, except that a state with a trapped or a widely spread carrier kept one, and takes that change from a state without it. One more state was run in that cell, but at a charge of 0, not every run there finished and came to rest, so its energy is less sure. The results include those changes, while the structures and the relaxation that follows a capture are the first cell's. Any other charge takes the change of the nearest one that was repeated. Counting from the valence-band top, the first cell alone gave (0/−1) at 0.37 eV; (−1/−2) at 1.02 eV. Not all of that is settled. A still larger cell might move (−1/−2) and the formation energy by up to as much again, either way.", "It isn't known whether the defect can turn positive.", "At a charge of −2, with one unpaired electron and 58% of the atoms' spin on one Cu and two Ge, it has 4 Ge at 2.28 to 2.31 Å, where Si had 4 Ge at 2.40 Å. At a charge of −1, it has 4 Ge at 2.27 to 2.34 Å, where Si had 4 Ge at 2.40 Å. At a charge of 0 the defect has the localised hole. 26% of its orbital is on one Cu, with 30% in all on three Ge nearby. The Cu's 4 bonds to Ge, of 2.27 to 2.34 Å, lengthen by between 0.03 and 0.08 Å.", "These energies put the crystal 14 meV per atom above its competing phases of other formulas, which is within the functional's error, so it is taken as level with them, which narrows the chemical potentials' range or fixes them.", "The following capture's numbers are only for information, and aren't settled, since the energy of one of its two charges isn't. At a charge of 0 the defect can capture an electron from the conduction-band bottom, which frees 0.72 eV. The atoms then move, by 2.3 amu^½ Å in mass-weighted distance, and give 0.16 eV to phonons, so the emission peaks at 0.56 eV. By the forces that set off that motion, the phonons' mean energy is 29 meV, and so the Huang–Rhys factor is 5.6. That makes the band 0.16 eV wide at half its height in the cold, and 0.23 eV at 300 K. The two states' parabolas cross 0.47 eV up, which is the classical barrier to capture without light. Any error in HSE06's gap passes into these energies.", "Where Cu has a partly filled d or f shell, its levels are less sure, since r²SCAN misplaces such a shell. That near the conduction-band bottom, and at so high a charge, (−1/−2) may not lie in the gap at all, given the error of the correction for the cell's size.", "At a charge of 0 the larger supercell gave no usable energy for its lowest state, so that charge's energy and levels aren't settled. That charge may be the lowest in mid-gap, so the energy there isn't settled. The closed shell at a charge of −3 didn't come out stable, but may be, since in r²SCAN the size correction and the valence-band top's move to HSE06's come to over two thirds of its level's height.", "These numbers aren't settled, and are only for information. The charges that came out stable are 0, −1 and −2. With the Fermi level at the valence-band top, the formation energy came out at 2.15 eV at a charge of 0. A localised carrier's energy is from an orbital of the distorted cell without it, and moves with its band edge from r²SCAN to HSE06. Counted from the valence-band top, the runs put the level (0/−1) at 0.37 eV. In mid-gap the formation energy came out at 1.98 eV.", "The chemical potentials rest on energies at 0 K in r²SCAN, by our DFT code, of the elements, the host and any competing phases, each relaxed within its symmetry and searched for lower magnetic states in small cells. Those phases were picked from lists of known and predicted crystals by earlier calculations and learned potentials' estimates, so one may have been missed. Unmeasured cells that seem to be only the host with a little of the guest weren't counted.", "The potentials depend on a compound of which our lists have no measured structure. If it isn't really so stable, the defect would usually cost less."], "on HSE06": ["Our DFT code then relaxed the perfect cell and seven of the defect's structures in HSE06, on the same lattice. The perfect cell's atoms hardly moved. The valence-band top is the perfect cell's highest level, moved by HSE06's step from its k-point to the true top, and the gap of 1.1 eV is HSE06's by our DFT code.", "The study in r²SCAN has these doubts. At a charge of 0 the larger supercell gave no usable energy for its lowest state, so that charge's energy and levels aren't settled. That charge may be the lowest in mid-gap, so the energy there isn't settled. The closed shell at a charge of −3 didn't come out stable, but may be, since in r²SCAN the size correction and the valence-band top's move to HSE06's come to over two thirds of its level's height. The hybrid started only from its structures, so a level beside a charge of 0 isn't settled here either.", "At each structure's end our DFT code searched for a lower electronic state, with the net spin free. The atoms were held in that search, so it can miss a state that is lower only once they have moved. For the states that count it found none more than 0.03 eV lower.", "With r²SCAN, VASP also relaxed the states that are stable or nearly so in a larger supercell, of 128 atoms whose images lie 15.7 Å apart, and corrected them likewise. That changed their energies by +0.28 eV at 0, +0.33 eV at −1 and +0.15 eV at −2. In that cell they and the perfect crystal were last relaxed with four k-points in place of one, which by itself changed their energies by up to 0.10 eV, except that a state with a trapped or a widely spread carrier kept one, and takes that change from a state without it. One more state was run in that cell, but at a charge of 0, not every run there finished and came to rest, so its energy is less sure. HSE06 wasn't run in that cell, and its energies at those charges are given the same changes. A still larger cell might move a level by up to as much again, either way. Any other charge takes the change of the nearest one that was repeated.", "As the Fermi level rises through the gap, the defect's charge seems to go from +1 to 0, then −1, then −2. (+1/0) isn't settled, and came out 0.02 eV above the valence-band top and 1.07 eV below the conduction-band bottom. (0/−1) isn't settled, and came out 0.38 eV above the valence-band top and 0.71 eV below the conduction-band bottom. (−1/−2) lies 0.74 eV above the valence-band top and 0.35 eV below the conduction-band bottom.", "Counting from the valence-band top, the study from r²SCAN's energies, in the same gap, has (0/−1) at 0.37 eV; (−1/−2) at 0.84 eV. That study's energy at a charge of 0 isn't plain r²SCAN's, whose self-interaction tends to spread a carrier. The trapped hole's energy is taken from its orbital, as calculated in the same structure without that carrier. Not all of that study's levels are settled.", "At a charge of −2, with one unpaired electron and 52% of the atoms' spin on one Cu and two Ge, it has 4 Ge at 2.29 to 2.33 Å, where Si had 4 Ge at 2.40 Å. At a charge of −1, it has 4 Ge at 2.29 to 2.37 Å, where Si had 4 Ge at 2.40 Å. At a charge of 0, with one unpaired electron and 55% of the atoms' spin on one Cu and three Ge, it has 4 Ge at 2.31 to 2.44 Å, where Si had 4 Ge at 2.40 Å. At a charge of +1, it has 4 Ge at 2.35 to 2.52 Å, where Si had 4 Ge at 2.40 Å.", "The defect's own relaxation in HSE06 gained 0.07 eV at +1, 0.03 eV at 0, 0.04 eV at −1, 0.01 eV at −2 and 0.01 eV at −3. With self-interaction taken out, the study in r²SCAN traps a hole 0.37 eV from the valence-band top, at a charge of 0. Methods can differ by half an eV or more on such a carrier, even on one structure.", "The following capture's numbers are only for information, and aren't settled, since its level isn't. At a charge of 0 the defect can capture an electron from the conduction-band bottom, which frees 0.71 eV. The atoms then move, by 2.2 amu^½ Å in mass-weighted distance, and give 0.15 eV to phonons, so the emission peaks at 0.56 eV. By the forces that set off that motion, the phonons' mean energy is 29 meV, and so the Huang–Rhys factor is 5.3. That makes the band 0.16 eV wide at half its height in the cold, and 0.22 eV at 300 K. The two states' parabolas cross 0.50 eV up, which is the classical barrier to capture without light. Any error in HSE06's gap passes into these energies.", "Where Cu has a partly filled d or f shell, its levels are less sure, since its starting structures and spins come from semilocal functionals, and a hybrid too can misplace such a shell.", "No starting structure put a second hole into the first one's distortion, so a state with two may lie lower than any here, which would deepen its level or add one."], "on DD-RSH-CAM": ["Our DFT code then relaxed the perfect cell and seven of the defect's structures in DD-RSH-CAM, on the same lattice. The perfect cell's atoms hardly moved. The valence-band top is the perfect cell's highest level, moved by DD-RSH-CAM's step from its k-point to the true top, and the gap of 1.0 eV is DD-RSH-CAM's by our DFT code. DD-RSH-CAM's share of exact exchange falls from 100% at short range to 8% at long range, which is the inverse of the crystal's electronic permittivity, and is half way between at 0.4 Å.", "The study in r²SCAN has these doubts. At a charge of 0 the larger supercell gave no usable energy for its lowest state, so that charge's energy and levels aren't settled. That charge may be the lowest in mid-gap, so the energy there isn't settled. The closed shell at a charge of −3 didn't come out stable, but may be, since in r²SCAN the size correction and the valence-band top's move to HSE06's come to over two thirds of its level's height. The hybrid started only from its structures, so a level beside a charge of 0 isn't settled here either.", "At each structure's end our DFT code searched for a lower electronic state, with the net spin free. The atoms were held in that search, so it can miss a state that is lower only once they have moved. For the states that count it found none more than 0.03 eV lower.", "With r²SCAN, VASP also relaxed the states that are stable or nearly so in a larger supercell, of 128 atoms whose images lie 15.7 Å apart, and corrected them likewise. That changed their energies by +0.28 eV at 0, +0.33 eV at −1 and +0.15 eV at −2. In that cell they and the perfect crystal were last relaxed with four k-points in place of one, which by itself changed their energies by up to 0.10 eV, except that a state with a trapped or a widely spread carrier kept one, and takes that change from a state without it. One more state was run in that cell, but at a charge of 0, not every run there finished and came to rest, so its energy is less sure. DD-RSH-CAM wasn't run in that cell, and its energies at those charges are given the same changes. A still larger cell might move a level by up to as much again, either way. Any other charge takes the change of the nearest one that was repeated.", "As the Fermi level rises through the gap, the defect's charge seems to go from +1 to 0, then −1, then −2. (+1/0) isn't settled, and came out 0.07 eV above the valence-band top and 0.94 eV below the conduction-band bottom. (0/−1) isn't settled, and came out 0.42 eV above the valence-band top and 0.59 eV below the conduction-band bottom. (−1/−2) lies 0.76 eV above the valence-band top and 0.25 eV below the conduction-band bottom.", "Counting from the valence-band top, the study from r²SCAN's energies, in HSE06's gap of 1.1 eV, has (0/−1) at 0.37 eV; (−1/−2) at 0.84 eV. That puts (0/−1) 0.72 eV and (−1/−2) 0.25 eV below HSE06's conduction-band bottom. That study's energy at a charge of 0 isn't plain r²SCAN's, whose self-interaction tends to spread a carrier. The trapped hole's energy is taken from its orbital, as calculated in the same structure without that carrier. Not all of that study's levels are settled.", "At a charge of −2, with one unpaired electron and 51% of the atoms' spin on two Ge and one Cu, it has 4 Ge at 2.29 to 2.33 Å, where Si had 4 Ge at 2.40 Å. At a charge of −1, it has 4 Ge at 2.30 to 2.37 Å, where Si had 4 Ge at 2.40 Å. At a charge of 0, with one unpaired electron and 54% of the atoms' spin on one Cu and three Ge, it has 4 Ge at 2.33 to 2.46 Å, where Si had 4 Ge at 2.40 Å. At a charge of +1, it has 4 Ge at 2.36 to 2.53 Å, where Si had 4 Ge at 2.40 Å.", "The defect's own relaxation in DD-RSH-CAM gained 0.09 eV at +1, 0.07 eV at 0, 0.05 eV at −1, 0.02 eV at −2 and 0.02 eV at −3. With self-interaction taken out, the study in r²SCAN traps a hole 0.37 eV from the valence-band top, at a charge of 0. Methods can differ by half an eV or more on such a carrier, even on one structure.", "The following capture's numbers are only for information, and aren't settled, since its level isn't. At a charge of 0 the defect can capture an electron from the conduction-band bottom, which frees 0.59 eV. The atoms then move, by 2.1 amu^½ Å in mass-weighted distance, and give 0.14 eV to phonons, so the emission peaks at 0.45 eV. By the forces that set off that motion, the phonons' mean energy is 28 meV, and so the Huang–Rhys factor is 5.0. That makes the band 0.15 eV wide at half its height in the cold, and 0.21 eV at 300 K. The two states' parabolas cross 0.35 eV up, which is the classical barrier to capture without light. Any error in DD-RSH-CAM's gap passes into these energies.", "Where Cu has a partly filled d or f shell, its levels are less sure, since its starting structures and spins come from semilocal functionals, and a hybrid too can misplace such a shell. That near the conduction-band bottom, and at so high a charge, (−1/−2) may not lie in the gap at all, given the error of the correction for the cell's size.", "No starting structure put a second hole into the first one's distortion, so a state with two may lie lower than any here, which would deepen its level or add one."]}, "run_times": ["HSE06 single point, with a search for lower states, in our DFT code, 2 runs (54 atoms): 9 to 10 s each on one H200.", "HSE06 relaxation, with a search for lower states, in our DFT code (54 atoms): 16 s on one H200.", "HSE06 band edges of the host in our DFT code (2 atoms): 5 s on 16 vCPUs (AMD EPYC).", "HSE06 relaxation, with a search for lower states, in our DFT code, 7 runs (54 atoms): 234 to 1,351 s each on 8 vCPUs (AMD EPYC, Intel Xeon).", "DD-RSH-CAM single point, with a search for lower states, in our DFT code, 2 runs (54 atoms): 13 to 24 s each on one H200.", "DD-RSH-CAM relaxation, with a search for lower states, in our DFT code (54 atoms): 18 s on one H200.", "DD-RSH-CAM band edges of the host in our DFT code (2 atoms): 8 s on 16 vCPUs (AMD EPYC).", "DD-RSH-CAM relaxation, with a search for lower states, in our DFT code, 7 runs (54 atoms): 406 to 1,993 s each on 8 vCPUs (AMD EPYC, Intel Xeon).", "HSE06 single point of a reference in our DFT code, 2 runs (1 to 2 atoms): 9 to 14 s each on 8 vCPUs (AMD EPYC).", "r²SCAN single point, with a search for lower states, in our DFT code, 4 runs (54 atoms): 36 to 163 s each on 8 vCPUs (AMD EPYC).", "r²SCAN single point of a reference in our DFT code, 2 runs (1 to 2 atoms): 3 to 4 s each on 8 vCPUs (AMD EPYC).", "G₀W₀ of the host in our DFT code (2 atoms): 16 s on 16 vCPUs (Intel Xeon).", "G₀W₀ of a doped supercell in our DFT code (54 atoms): 61 s on 16 vCPUs (Intel Xeon)."]}